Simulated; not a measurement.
{"formula": "Rb(H2SO4)(HSO4)", "space_group": "P2_1/c", "property": "orbital make-up of the electronic states", "method": {"name": "r²SCAN, with Löwdin's projections of the states", "program": "our DFT code", "known_error": "In our tests on 61 crystals, our DFT code and VASP agreed within 0.05 eV on a centre and 1 point on a share nine times in ten, but another choice of orbitals often changes a share by 10 to 60% of itself, and typically moves a centre by 0.1 eV, or by 0.3 for an early metal's d and 0.7 for a metal's p."}, "notes": ["Our DFT code projects the states on free atoms' orbitals, made orthogonal by Löwdin's method, and our own script averages over energy, so counts and shares are approximate.", "A shell's centre is the mean energy of the middle 80% of its filled states, over all its element's atoms, and its marks are the means around their 10% and 90% points. Its count includes its share of the bonds, so a formally empty shell has one too.", "Energies are from the valence-band top, and states are counted down to −12 eV, or −17 for Rb 4p. A shell may have gaps between its marks, so its centre is a mean and needn't be a level. Weight in a distant band can pull a mark far out, and the centre too.", "The shares of the highest filled and the lowest empty state are means over any states that are degenerate with them. Those within 0.3 eV can differ, since a flatter band nearby can outweigh that state.", "These states are calculated without spin–orbit coupling, which would split Rb 4p.", "The remaining notes are on the crystal's structure and ground state.", "The gap in r²SCAN is typically 20 to 30% too narrow, by our tests."], "caution": "Some of these results are doubtful; see the notes after them.", "values": {"filled_shells": {"Rb 4p": {"electrons_per_atom": 6.0, "centre_eV": -7.78, "lower_mark_eV": -7.9, "upper_mark_eV": -7.3}, "H 1s": {"electrons_per_atom": 0.4, "centre_eV": -8.14, "lower_mark_eV": -10.2, "upper_mark_eV": -3.7}, "S 3p": {"electrons_per_atom": 1.3, "centre_eV": -6.17, "lower_mark_eV": -9.0, "upper_mark_eV": -3.3}, "O 2p": {"electrons_per_atom": 4.9, "centre_eV": -2.85, "lower_mark_eV": -7.4, "upper_mark_eV": -0.4}}, "shares_within_0.3_eV_of_the_valence_band_top_percent": {"O 2p": 99, "the rest": 1}, "shares_within_0.3_eV_of_the_conduction_band_bottom_percent": {"H 1s": 9, "O 2p": 6, "the rest": 84}, "shares_of_the_highest_filled_state_percent": {"O 2p": 99, "the rest": 1}, "shares_of_the_lowest_empty_state_percent": {"H 1s": 9, "O 2p": 5, "the rest": 86}}, "structure": {"cell": {"a": 7.361, "b": 12.419, "c": 7.914, "beta": 93.5}, "sites": [["Rb", "4e", 0.218, 0.0609, 0.1634], ["H", "4e", 0.1055, 0.7455, 0.6003], ["H", "4e", 0.33, 0.544, 0.113], ["H", "4e", 0.4747, 0.6549, 0.7574], ["S", "4e", 0.2466, 0.1124, 0.6792], ["S", "4e", 0.2526, 0.6984, 0.3222], ["O", "4e", 0.1056, 0.0734, 0.7804], ["O", "4e", 0.0861, 0.699, 0.1894], ["O", "4e", 0.178, 0.6526, 0.4728], ["O", "4e", 0.218, 0.2085, 0.5819], ["O", "4e", 0.2975, 0.0244, 0.5492], ["O", "4e", 0.3129, 0.69, 0.8477], ["O", "4e", 0.3942, 0.6316, 0.2538], ["O", "4e", 0.418, 0.122, 0.8023]], "relaxed_in": "r²SCAN", "starting_structure": "a calculated one from the Materials Project"}, "ground_state": {"method": "r²SCAN", "program": "our DFT code", "energy_above_hull_meV_per_atom": 0, "magnetic_order": "none"}, "notes_on_the_results": {"notes": ["What a shell has below the lowest energy that is counted, as in the 2s bands of N, O and F, is left out, so its count can be short. That limit may run through a band here, so the marks and centres of H 1s may depend on it.", "The highest energy at which Rb 4p holds most of the states is −7.64 eV, and the next band begins 0.35 eV above that.", "The rest of the states lies in shells that aren't named, such as most elements' outer s, or in no orbital, as between the atoms. At the conduction-band bottom it is so large that the named shells are a poor description. Most metals' empty p shells aren't projected on, so their neighbours' counts and shares take in part of that weight."]}, "run_times": {"this_property": ["Our DFT code, r²SCAN single point with density of states (56 atoms, 48 k-points, 280-point k-mesh for the density of states): 2.6 min on 16 vCPUs (AMD EPYC)."]}}